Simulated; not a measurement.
{"formula": "C10H18N2O7Zn", "space_group": "P-1", "property": "relaxed structure and formation energy", "method": {"name": "r²SCAN+rVV10", "program": "dft", "known_error": "On molecular and organic crystals with hydrogen in our tests, none with a Hubbard U, it put 14 formation energies 0.1 eV per atom below their measured enthalpies, and made volumes 5% too small, on average. Its competing phases and elements may have used any of our builds. Put on one zero, their energies agreed within 0.13 meV per atom in nine of ten, but about one magnetic run in fifty ended in another state."}, "notes": ["The hull is built from a list of measured and predicted phases of these elements, in the same method. Most of those were relaxed by a learned potential and then loosely by DFT, which in a few left the potential's cell as it was.", "The formation energy leaves out zero-point energy, which matters with so much hydrogen, and in our tests those of compounds rich in N–H bonds lay 0.06 to 0.19 eV per atom below their measured enthalpies.", "An organic compound can lie far above the hull and still keep, since its bonds change only over high barriers.", "The groups are judged by their atoms' distances, and leave out bonds to metals.", "A label such as N1 counts that element's sites, in the structure's order.", "The formation energy is relative to N₂ molecules, H₂ molecules, hcp Zn, graphite and O₂ molecules.", "Our list of phases has no other structure of this formula, so none was compared.", "The gap in r²SCAN+rVV10 is typically 20 to 30% too narrow, by our tests."], "values": {"formation_energy_eV_per_atom": -0.58, "energy_above_hull_meV_per_atom": 93, "cohesive_energy_eV_per_atom": 4.54, "band_gap_eV": 3.91, "gap_is_direct": true, "least_direct_gap_eV": 3.91, "density_g_per_cm3": 1.73, "volume_Å3_per_atom": 8.69, "magnetic_order": "none", "covalent_groups_of_non_metals_per_formula_unit": {"C2H8N2": 1, "H2O": 3, "C8H4O4": 1}, "dimensions_of_bonding": 2, "is_polar": false, "nearest_neighbours_Å": {"H–O": 0.98, "N–H": 1.02, "H–C": 1.08, "C–O": 1.25, "C–C": 1.38, "Zn–O": 1.99}, "neighbours": {"N1 and N2": "2 H at 1.02 to 1.03 Å (104 to 108° apart), 1 C at 1.47 to 1.48 Å and 1 Zn at 1.99 to 2.02 Å (C–N–Zn 114 to 120°)", "H1, H5, H6, H7, H11, H12, H13 and H14": "1 C at 1.08 to 1.10 Å", "H2, H3 and H4": "1 O at 0.98 to 0.99 Å, facing 1 O at 1.71 to 1.74 Å (O–H···O 171 to 174°)", "H8 and H9": "1 N at 1.02 Å, facing 1 O at 2.07 to 2.12 Å (N–H···O 137 to 149°)", "H10, H17 and H18": "1 O at 0.98 Å, facing 1 O at 1.75 to 1.78 Å (O–H···O 165 to 171°)", "H15 and H16": "1 N at 1.03 Å, facing 1 O at 1.88 to 1.91 Å (N–H···O 171 to 173°)", "Zn": "3 O (1 at 1.99, 1 at 2.00 and 1 at 2.59 Å) and 2 N at 1.99 and 2.02 Å [1 more O at 2.73 Å]", "C1 and C2": "2 H at 1.09 to 1.10 Å (107 to 108° apart), 1 N at 1.47 to 1.48 Å and 1 C at 1.52 Å (N–C–C 112°)", "C3, C4, C6 and C8": "1 H at 1.08 Å and 2 C at 1.38 to 1.40 Å (C–C–C 120 to 121°)", "C5 and C7": "2 O at 1.25 to 1.29 Å (122° apart) and 1 C at 1.49 Å", "C9 and C10": "3 C at 1.39 to 1.49 Å", "O1, O4 and O7": "2 H at 0.98 to 0.99 Å (106 to 107° apart)", "O2": "1 C at 1.25 Å", "O3": "1 C at 1.25 Å and 1 Zn at 2.59 Å (C–O–Zn 78°)", "O5 and O6": "1 C at 1.29 Å and 1 Zn at 1.99 to 2.00 Å (C–O–Zn 104 to 109°)"}, "shortest_distances_of_other_pairs_Å": {"Zn–C": 2.63}, "lowest_mixture_of_other_formulas": [{"formula": "NH3·H2O", "space_group": "Pbca", "share_of_atoms": 0.368, "formation_energy_eV_per_atom": -0.675}, {"formula": "H2O", "space_group": "R-3", "share_of_atoms": 0.316, "formation_energy_eV_per_atom": -1.067, "structure_is_from": "the Materials Project"}, {"formula": "C", "share_of_atoms": 0.263}, {"formula": "ZnO", "space_group": "P6_3mc", "share_of_atoms": 0.053, "formation_energy_eV_per_atom": -1.665, "structure_is_from": "the Materials Project"}], "energy_above_that_mixture_meV_per_atom": 93}, "structure": {"cell": {"a": 5.405, "b": 10.226, "c": 12.059, "alpha": 82.73, "beta": 87.42, "gamma": 89.81}, "sites": [["N", "2i", 0.0771, 0.0348, 0.1452], ["N", "2i", 0.2491, 0.9859, 0.606], ["H", "2i", 0.0558, 0.1479, -0.0115], ["H", "2i", 0.0125, 0.3641, 0.469], ["H", "2i", 0.0302, 0.3452, 0.3411], ["H", "2i", 0.0525, 0.6821, 0.347], ["H", "2i", 0.0454, 0.5714, 0.0454], ["H", "2i", 0.104, 0.0959, 0.4012], ["H", "2i", 0.0971, 0.9219, 0.4068], ["H", "2i", 0.1654, 0.9503, 0.1759], ["H", "2i", 0.1841, 0.1088, 0.1674], ["H", "2i", 0.164, 0.5451, 0.3939], ["H", "2i", 0.1889, 0.4771, 0.7436], ["H", "2i", 0.2808, 0.0229, 0.9926], ["H", "2i", 0.2303, 0.3488, 0.0945], ["H", "2i", 0.2506, 0.7669, 0.1001], ["H", "2i", 0.3427, 0.0709, 0.5746], ["H", "2i", 0.3397, 0.9079, 0.5764], ["H", "2i", 0.378, 0.2826, 0.4564], ["H", "2i", 0.3953, 0.721, 0.4653], ["Zn", "2i", 0.2563, 0.9642, 0.7725], ["C", "2i", 0.0023, 0.0066, 0.4364], ["C", "2i", 0.0925, 0.0454, 0.0216], ["C", "2i", 0.2137, 0.5597, 0.0909], ["C", "2i", 0.3155, 0.4359, 0.1186], ["C", "2i", 0.3434, 0.2217, 0.7846], ["C", "2i", 0.3269, 0.6699, 0.122], ["C", "2i", 0.3507, 0.7098, 0.7979], ["C", "2i", 0.3565, 0.4667, 0.7898], ["C", "2i", 0.4592, 0.3424, 0.8172], ["C", "2i", 0.4676, 0.5778, 0.8224], ["O", "2i", 0.1245, 0.3743, 0.4013], ["O", "2i", 0.1368, 0.2259, 0.7421], ["O", "2i", 0.1439, 0.7217, 0.7554], ["O", "2i", 0.154, 0.6383, 0.4063], ["O", "2i", 0.464, 0.1136, 0.8062], ["O", "2i", 0.4675, 0.8101, 0.8244], ["O", "2i", 0.4998, 0.2242, 0.4951]], "relaxed_in": "r²SCAN+rVV10", "before_relaxation": {"source": "a measured one from the Crystallography Open Database", "space_group": "P-1", "cell": {"a": 5.604, "b": 10.207, "c": 12.272, "alpha": 85.55, "beta": 88.4, "gamma": 89.03}, "sites": [["N", "2i", 0.0721, 0.0298, 0.1455], ["N", "2i", 0.2363, 0.9883, 0.6081], ["H", "2i", 0.0181, 0.1372, 0.0031], ["H", "2i", 0.037, 0.361, 0.4574], ["H", "2i", 0.06, 0.353, 0.3455], ["H", "2i", 0.064, 0.677, 0.3558], ["H", "2i", 0.0845, 0.554, 0.0593], ["H", "2i", 0.0879, 0.0852, 0.4128], ["H", "2i", 0.0909, 0.9317, 0.412], ["H", "2i", 0.144, 0.9561, 0.1614], ["H", "2i", 0.157, 0.0904, 0.168], ["H", "2i", 0.168, 0.5616, 0.401], ["H", "2i", 0.2095, 0.4794, 0.7554], ["H", "2i", 0.2389, 0.0412, 0.9974], ["H", "2i", 0.2548, 0.3507, 0.1018], ["H", "2i", 0.268, 0.7409, 0.1059], ["H", "2i", 0.311, 0.0587, 0.586], ["H", "2i", 0.312, 0.9235, 0.5834], ["H", "2i", 0.397, 0.271, 0.4678], ["H", "2i", 0.413, 0.737, 0.4624], ["Zn", "2i", 0.2485, 0.9716, 0.7722], ["C", "2i", 0.003, 0.0062, 0.4384], ["C", "2i", 0.0758, 0.0492, 0.0249], ["C", "2i", 0.2275, 0.5472, 0.0961], ["C", "2i", 0.3288, 0.4258, 0.1218], ["C", "2i", 0.3366, 0.2266, 0.7897], ["C", "2i", 0.3367, 0.6589, 0.1246], ["C", "2i", 0.3433, 0.7167, 0.7971], ["C", "2i", 0.3514, 0.4725, 0.7931], ["C", "2i", 0.4529, 0.3495, 0.8191], ["C", "2i", 0.4589, 0.5853, 0.8226], ["O", "2i", 0.1308, 0.3709, 0.4019], ["O", "2i", 0.1369, 0.231, 0.7489], ["O", "2i", 0.1443, 0.7255, 0.7555], ["O", "2i", 0.1456, 0.642, 0.4062], ["O", "2i", 0.4502, 0.1188, 0.8112], ["O", "2i", 0.4546, 0.8182, 0.8215], ["O", "2i", 0.4963, 0.2207, 0.501]]}}, "measured": ["Measured at 298 K: a = 5.604 Å, b = 10.207 Å, c = 12.272 Å, α = 85.55°, β = 88.40° and γ = 89.03° (Jiang et al., Acta Crystallographica E, 2003; COD 2202303). The relaxed volume is 5.6% smaller. In the measured cell, the relaxed fractional coordinates put every atom but H within 0.16 Å of its measured place, and every H within 0.33 Å. A measured place of H is often rough, above all where it was found with X-rays, which hardly see H and put it too near the atom that it is bonded to."], "notes_on_the_results": {"notes": ["DFT reaches this structure both by itself and after a learned potential has taken the relaxation's first steps. No distortion of lower symmetry was looked for, except any that an order of spins or orbitals brings, so the crystal may be unstable against one.", "Its volume ends 6% smaller than in the measured structure from which it began. The calculation leaves out thermal and zero-point expansion.", "The strongest bonds, judged by their lengths, form layers and separate H₂O groups, and the shortest contact between those is H–O at 1.71 Å. Between atoms other than H it is O–O at 2.69 Å.", "No moments survive from a start with parallel spins.", "The band gap is direct, at the zone-boundary point k = (0.5, −0.5, 0). Here k is in the reciprocal axes of the conventional cell."]}, "run_times": {"relaxation_and_ground_state": ["The learned potential PET-MAD, first guess at the structure, which DFT may not use (76 atoms): 80 s on 4 vCPUs (AMD EPYC).", "r²SCAN+rVV10 single point, 2 runs (76 atoms, 16 k-points, spin-polarised): 19 to 20 s each on 16 vCPUs (AMD EPYC).", "r²SCAN+rVV10 relaxation, 3 runs (76 atoms): from 25 s (12 k-points, 10 steps) to 55 s (16 k-points, 13 steps) on 16 vCPUs (AMD EPYC), summing to 1.8 min.", "r²SCAN+rVV10 single point with band energies, 3 runs (76 atoms, 16 k-points): from 19 s (bands at 32 k-points) to 31 s (bands at 79 k-points) on 16 vCPUs (AMD EPYC), summing to 69 s.", "Together these used 63 vCPU-minutes."]}}